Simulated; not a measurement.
{"formula": "NiMnSe4", "space_group": "P2/m", "property": "magnetocrystalline anisotropy and orbital moments", "method": {"name": "r²SCAN with spin–orbit coupling, in the projected form, by second variation, summed by tetrahedra", "program": "dft", "known_error": "On 20 ferromagnetic metals in our tests, given their measured structures and orders, it had the measured easy direction for 16 and the anisotropy constant within a factor of two for 10, but another order can reverse its sign. r²SCAN has no unique form for spins that can tilt. On 60 random magnets with small cells, in the DFT code but with smearing, older PAW data and coarser k-meshes, the spin–orbit part in its multicollinear form, which we trust less, differed from the projected form's by a median of 21%, and had the other sign for 6. In the projected form, second variation came within 10% of self-consistent runs for 56 of the 58 of those that had both."}, "notes": ["The anisotropy field is 2K/M, the magnetic hardness is √(K/μ₀M²), and the bound on the energy product is for a coercivity as large as that field.", "The anisotropy is for 0 K, and includes the dipolar energy. We haven't tested the orbital moments against measurements.", "An element's sites are numbered as they come in the structure.", "The remaining notes are on the crystal's structure and ground state.", "Without a U, r²SCAN+rVV10 can turn an insulating sulfide or selenide with moments into a metal, as r²SCAN did GaV₄S₈ in our tests, though most such metals had no gap in HSE06 either.", "r²SCAN+rVV10 can give a metal moments that are too large, or that the real one lacks, and can choose the wrong order."], "caution": "The crystal's structure or ground state is in some doubt; see the notes after the results.", "values": {"anisotropy_constant_MJ_per_m3": 0.57, "anisotropy_energy_meV_per_magnetic_atom": 0.42, "easy_axis": "[1 0 0.07]", "direction_is_clear_of_the_k_point_error": true, "anisotropy_field_T": 4.5, "magnetic_hardness_parameter": 2.67, "bound_on_the_energy_product_kJ_per_m3": 20, "spin_magnetisation_T": 0.32, "orbital_moments_μB": {"spins along [1 0 0.07]": {"Ni": 0.015, "Mn": 0.028, "Se1": 0.011, "Se2": 0.008}, "spins along b": {"Ni": 0.008, "Mn": 0.022, "Se1": 0.008, "Se2": 0.007}}}, "structure": {"cell": {"a": 5.348, "b": 3.559, "c": 6.16, "beta": 90.33}, "sites": [["Ni", "1a", 0, 0, 0], ["Mn", "1f", 0, 0.5, 0.5], ["Se", "2m", 0.2529, 0, 0.328], ["Se", "2n", 0.2374, 0.5, 0.8439]], "relaxed_in": "r²SCAN+rVV10", "starting_structure": "a calculated one from the Alexandria database"}, "ground_state": {"method": "r²SCAN+rVV10", "program": "dft", "energy_above_hull_meV_per_atom": 35, "magnetic_order": "ferromagnetic", "kind_of_order_is_decided_in_this_method": false}, "notes_on_the_results": {"notes": ["Spin–orbit coupling is added to the collinear state by second variation. In r²SCAN the spin moments within atomic spheres are Ni 0.28, Mn 3.26, Se1 −0.11, Se2 −0.08 μB.", "The easiest direction is [1 0 0.07]. Spins along b cost 0.42 meV per magnetic atom more, and along [−0.09 0 1], the hardest, 0.42. The barrier between the first two is K = 0.57 MJ/m³, to within about 0.04 from the k-points and how they are summed.", "In meV per magnetic atom, the energy along b less that along [1 0 0.07] is made of +0.47 from spin–orbit coupling in second variation with smearing, −0.02 from removing the smearing and −0.03 from the dipolar fields between the atoms (without a sample's shape). Half the change in each element's spin–orbit energy is Ni +0.03, Mn +0.01, Se +0.38. That splits what two elements cause together equally between them, and would add up to the first part if second order were exact.", "Orbital moments are means over a site's atoms, projected on orthogonalised (Löwdin) atomic orbitals, in second variation, and positive where parallel to the atom's spin.", "The dipolar part is summed over the spin density of the run without spin–orbit coupling. It leaves out each atom's field on itself, taking an atom to be all the points that lie nearest to it.", "In its projected form, r²SCAN sees the spin density only along the direction that is being tested, so a tilt of the spins away from that direction has no exchange field.", "The finest k-mesh has 3,024 points. The directions' energies are summed on it by tetrahedra, which have no smearing but converge more slowly with the k-mesh. The density, the spin and orbital moments and the elements' shares have a Gaussian smearing of 0.1 eV. The PAW data and the cutoff, of 528 eV, are the defaults of the DFT code.", "The remaining notes are on the crystal's structure and ground state.", "The magnetic order is undecided, since the lowest states are too close to rank with confidence."]}, "run_times": {"this_property": ["r²SCAN single point (6 atoms, 378 k-points, spin-polarised): 26 s on 4 vCPUs (Intel Xeon).", "NumPy and SciPy, dipolar sum over the spin density: 4 s on 4 vCPUs (Intel Xeon).", "r²SCAN single point with force-theorem magnetic anisotropy, continued from the converged state (6 atoms, 378 k-points, 3,024-point k-mesh for the non-self-consistent bands, spin-polarised): 5.0 min on 4 vCPUs (Intel Xeon).", "Together these used 22 vCPU-minutes."]}}